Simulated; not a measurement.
{"compound": "Y(diglyme)(hfac)3", "formula": "C21H17F18O9Y", "g_per_mol": 844.2, "ligands_with_charges_guessed_from_their_bond_lengths": {"diglyme": "COCCOCCOC, bound by 3 O in the start", "hfac": "FC(F)(F)C(=O)C=C([O-])C(F)(F)F, bound by 2 O in the start"}, "crystal": "This packing is hypothetical. The start is the measured structure of Tb(diglyme)(hfac)3 (at 163 K, William J. Evans et al., 2002, doi:10.1039/b104095m; COD 7010813), with its Tb replaced by Y. A real crystal of the compound, if there is one, may pack or join in another way, which would probably make it less volatile. As it's used here, it's in Pna2_1 and is made of molecules, with 4 C21H17F18O9Y in a primitive cell.", "method": "Plane-wave PAW DFT in VASP 6.6.1, at 520 eV, without spin–orbit coupling. rev-vdW-DF2 relaxed the crystal, with its cell and in its starting symmetry unless a mode at Γ proved clearly unstable, and the free molecule. r²SCAN-D4, r²SCAN+rVV10 and, in all but the dearest crystals, PBE0-D4 are single points on those structures. The compound is taken to stay this crystal and to evaporate whole: melting, other crystal forms, the loss of a ligand and decomposition weren't calculated, so a value doesn't show that it can be sublimed. Each molecule is in a cube that keeps it over 9 Å from its images, with a dipole correction. The crystal's k-mesh is 2×2×1 for its energies, in a primitive cell of 11.1×12.4×22.2 Å, and repeats over at least 10.5 Å for its relaxation. PBE0's exact exchange is cut off at 7 Å in both phases. No larger or smaller molecule was tried in the vapour. Its vibrations weren't calculated, so it has no vapour pressure, and the crystal's stability is untested.", "known_errors": ["In a check against measurements, rev-vdW-DF2 met our marks for enthalpies and temperatures, but missed our mark for changes between like compounds. They're mostly halides, carbonyls, cyclopentadienyls and β-diketonates, with no amide or alkoxide. Some vibrations, single points and gases' shapes were redone after its first scores.", "On 69 measured crystals the enthalpy's mean error was 13% in rev-vdW-DF2, 13% in r²SCAN-D4, 19% in r²SCAN+rVV10 and 11% in PBE0-D4, with biases of +8%, +3%, +17% and +3%. Part of that is the measurements', as two of one compound differ by 13% on average, in the 39 that have several. In rev-vdW-DF2 the change between 92 like pairs was off by 14 kJ/mol (81% of its mean size), with the right sign in 40 of the 53 changes of 10 kJ/mol or more.", "On 29, the kelvins at which a measured pressure is reached were off by 8%, 12%, 8% and 12%, in that order of methods, and the pressures by a mean 1.0, 1.6, 1.0 and 1.7 powers of ten. For the 16 metal-organics, hypothetical packings included, log10 of the calculated pressure over the measured one averaged +1.2, +1.9, +0.1 and +2.4, and 9 M(acac)3's entropies of sublimation were 12 to 20% too high, which r²SCAN+rVV10's high enthalpies offset.", "Hypothetical packings were off by 24% in 25 enthalpies and 15% in 6 temperatures, in rev-vdW-DF2. The worst temperature, ZrBr4's, was off by -44%.", "A second DFT program, our DFT code, repeated 44 early crystals' static energies on the same structures. It differed by a mean 1.5% in r²SCAN+rVV10, but was always lower in rev-vdW-DF2: by 4 to 7% for compounds with carbon, and by up to 18% for halides.", "In small crystals, 680 eV (six tested) or finer grids (five) moved the static energies by 0.6% at most. Another 3 Å on the least vacuum and the mesh's least repeat (eleven) moved them by up to 0.3%, or 2% in SbI3. A larger cell for the vibrations moved six crystals' entropies by up to 1.6%, and their lowest optical modes by up to 7%, but in 39 whose first cell had forces of over 0.04 eV/Å it moved the entropy by up to 6%, and in 17 of those a low mode by 10 to 58%. ", "For a random 30 early molecules of over 35 atoms, a longer search of the gas's shapes, from another seed, gained at most 0.6 kJ/mol (0.3% of the static energy). "], "spin": {"net_unpaired_electrons": "0", "about": "No other spin of the crystal's own molecule was calculated."}, "sublimation": [{"change": "Y(diglyme)(hfac)3, crystal → Y(diglyme)(hfac)3, gas", "static_energy_kJ_per_mol": {"rev-vdW-DF2": 146.6, "r²SCAN-D4": 141.5, "r²SCAN+rVV10": 173.9, "PBE0-D4": 123.8, "range": "50.1 kJ/mol, 34% of their mean size"}, "enthalpy_at_298_K_kJ_per_mol_guessed_as_2RT_less": {"rev-vdW-DF2": 141.6, "r²SCAN-D4": 136.5, "r²SCAN+rVV10": 168.9, "PBE0-D4": 118.8, "range": "50.1 kJ/mol, 35% of their mean size"}}], "parts_of_the_first_static_energy_kJ_per_mol": {"parting_the_rigid_molecules_in_rev-vdW-DF2": 156.8, "their_relaxing_in_the_gas_in_rev-vdW-DF2": -10.2, "the_D4_term_of_r²SCAN-D4": 80.9, "the_D4_term_of_PBE0-D4": 124.4}, "in_rev-vdW-DF2": {"mean_bonds_Å": {"relaxed_crystal": {"Y–O": 2.411}, "gas": {"Y–O": 2.411}}, "crystal": {"density_g_per_cm3": 1.834, "short_contacts_between_molecules_Å": {"F···F": 2.71, "F···H": 2.49, "C···C": 3.43}, "space_group": "Pna2_1", "hall_symbol": "P 2c -2n", "cell_Å_and_degrees": [22.206, 11.135, 12.363, 90.0, 90.0, 90.0], "fractional_sites": "Y 0.1246 0.0920 0.5013; F 0.1026 0.4133 0.1306; F 0.1560 0.4737 0.2703; F 0.0583 0.4487 0.2861; F 0.1211 0.8682 0.1619; F 0.2123 0.9404 0.1420; F 0.1388 0.0094 0.0407; F 0.9036 0.1974 0.4506; F 0.9540 0.2844 0.3199; F 0.9160 0.3926 0.4523; F 0.1612 0.4935 0.6440; F 0.0692 0.5642 0.6534; F 0.1021 0.4375 0.7770; F 0.2777 0.7784 0.4547; F 0.2416 0.7140 0.6098; F 0.2231 0.6142 0.4598; F 0.0092 0.6342 0.4272; F 0.0038 0.7598 0.2901; F 0.9586 0.8025 0.4436; O 0.1250 0.2603 0.3786; O 0.1466 0.0256 0.3254; O 0.0265 0.1652 0.4739; O 0.1183 0.2689 0.6024; O 0.1804 0.9133 0.5159; O 0.0595 0.9309 0.4520; O 0.0679 0.0284 0.6665; O 0.2309 0.1597 0.4818; O 0.1857 0.0808 0.6732; C 0.1246 0.1818 0.1987; C 0.0261 0.3638 0.5501; C 0.1192 0.7516 0.4504; C 0.1197 0.2720 0.2776; C 0.1399 0.0650 0.2302; C 0.0035 0.2679 0.4896; C 0.0820 0.3560 0.6022; C 0.1723 0.8055 0.4878; C 0.0664 0.8195 0.4381; C 0.1087 0.4023 0.2399; C 0.1529 0.9707 0.1423; C 0.9438 0.2871 0.4288; C 0.1034 0.4643 0.6692; C 0.2287 0.7265 0.5023; C 0.0092 0.7525 0.4003; C 0.0094 0.9724 0.6663; C 0.2626 0.1616 0.3799; C 0.1020 0.9950 0.7612; C 0.2714 0.1329 0.5702; C 0.1527 0.0835 0.7733; C 0.2382 0.1567 0.6740; H 0.1200 0.2041 0.1135; H 0.0000 0.4461 0.5563; H 0.1185 0.6558 0.4333; H 0.0138 0.8738 0.6632; H 0.9853 0.9982 0.7408; H 0.9856 0.0046 0.5943; H 0.2310 0.1922 0.3180; H 0.3004 0.2253 0.3854; H 0.2796 0.0712 0.3597; H 0.1194 0.9026 0.7506; H 0.0726 0.9976 0.8331; H 0.3112 0.1916 0.5650; H 0.2857 0.0380 0.5645; H 0.1825 0.0562 0.8404; H 0.1357 0.1752 0.7883; H 0.2241 0.2516 0.6799; H 0.2670 0.1333 0.7436"}, "gas": {"Y(diglyme)(hfac)3": {"search": "The learned potential OrbMol-v2 relaxed 16 shaken starts, with any groups turned, and no other isomer tried. DFT relaxed the shape that it has in the crystal's start, and the potential's lowest. The second ended lower, by 0.9 kJ/mol.", "ligand_atoms_at_bonding_distance": "Y has 9 O", "dipole_D": 8.33, "structure_Å": "Y 0.641 0.345 0.028; F -1.382 -5.073 0.503; F 0.790 -4.744 0.506; F -0.384 -4.317 -1.303; F -3.767 0.237 2.117; F -2.582 -0.361 3.869; F -3.881 -1.825 2.867; F -2.532 -2.094 -2.785; F -1.307 -2.453 -4.573; F -2.095 -0.442 -4.170; F 4.051 -2.688 -1.936; F 3.292 -2.815 -3.992; F 4.251 -0.966 -3.286; F 0.668 2.166 4.555; F 1.539 3.935 3.586; F -0.529 3.994 4.324; F -3.687 4.039 0.848; F -3.838 2.255 -0.422; F -2.737 4.020 -1.134; O 0.364 -2.018 0.152; O -1.074 -0.154 1.519; O -0.585 -0.383 -1.800; O 2.209 -0.693 -1.381; O 0.785 1.899 1.799; O -1.093 1.901 -0.242; O 1.177 1.975 -1.876; O 2.155 -0.568 1.796; O 2.924 1.476 0.131; C -1.704 -2.441 1.272; C 0.910 -1.721 -3.114; C -1.288 3.092 1.823; C -0.573 -2.783 0.513; C -1.849 -1.130 1.738; C -0.330 -1.181 -2.748; C 2.082 -1.418 -2.408; C -0.058 2.673 2.338; C -1.695 2.684 0.544; C -0.396 -4.247 0.058; C -3.038 -0.778 2.653; C -1.571 -1.557 -3.583; C 3.419 -1.992 -2.918; C 0.392 3.205 3.712; C -3.007 3.254 -0.032; C 0.176 2.552 -2.742; C 1.584 -1.148 2.987; C 2.290 2.859 -1.682; C 3.318 0.221 2.106; C 3.416 2.057 -1.087; C 3.919 0.685 0.808; H -2.443 -3.196 1.522; H 0.965 -2.387 -3.970; H -1.914 3.768 2.398; H 0.617 2.715 -3.740; H -0.652 1.840 -2.798; H -0.190 3.505 -2.328; H 2.356 -1.733 3.512; H 1.191 -0.357 3.647; H 0.775 -1.812 2.670; H 1.992 3.690 -1.013; H 2.609 3.280 -2.652; H 4.048 -0.406 2.649; H 3.022 1.078 2.737; H 4.272 2.718 -0.859; H 3.740 1.256 -1.775; H 4.200 -0.170 0.168; H 4.809 1.308 1.010"}}}, "run_times": ["r²SCAN single point on a molecule, to choose its spin, in VASP (66 atoms): 131 s on 16 vCPUs (Intel Xeon).", "rev-vdW-DF2 relaxation of a crystal and its cell in VASP (264 atoms): 3,130 s on 32 vCPUs (AMD EPYC).", "single points on a crystal, up to r²SCAN+rVV10, in VASP (264 atoms): 1,725 s on 32 vCPUs (AMD EPYC).", "single points on a crystal, up to PBE0, in VASP (264 atoms): 23,972 s on 32 vCPUs (AMD EPYC).", "rev-vdW-DF2 single point on a molecule in its crystal's shape, in VASP (66 atoms): 319 s on 16 vCPUs (AMD EPYC).", "a search of a molecule's shapes, with the learned potential OrbMol-v2 (66 atoms): 67 s on 8 vCPUs (Intel Xeon).", "rev-vdW-DF2 relaxation of a molecule in VASP, 2 runs (66 atoms): 2,174 to 5,178 s each on 16 vCPUs (AMD EPYC, Intel Xeon).", "single points on a molecule, up to r²SCAN+rVV10, in VASP (66 atoms): 977 s on 16 vCPUs (AMD EPYC).", "single points on a molecule, up to PBE0, in VASP (66 atoms): 4,677 s on 16 vCPUs (AMD EPYC)."]}